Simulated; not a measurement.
{"formula": "Co2MnSi", "space_group": "P4/mmm", "property": "plasma frequency and Fermi velocity", "method": {"name": "r²SCAN", "program": "The DFT code and BoltzTraP2 26.3.1", "known_error": "In our tests on 28 metals, its plasma frequencies missed the measured ones by 13% in the median and were mostly too high, most of all in the magnets Fe and FeSn, at 1.7 and 2.6 times the measured."}, "notes": ["BoltzTraP2 interpolated the bands from 420 irreducible k-points. The sums over the Fermi surface are at 300 K, without spin–orbit coupling. The plasma frequency is Drude's, unscreened. All electrons are taken to have one mean free path λ, which isn't calculated. Correlations that make electrons heavier are left out.", "These are the figures of the magnetic order that is given, and can change much with that order.", "The remaining notes are on the crystal's structure and ground state.", "r²SCAN puts the magnetic metals Cr, Fe and Co too low in energy beside many of their compounds, so one that has been made can seem unstable, most of all where that element is among its competing phases.", "r²SCAN can give a metal moments that are too large, or that the real one lacks, and can choose the wrong order."], "values": {"plasma_frequency_eV": 3.9, "rms_fermi_velocity_1e5_m_per_s": 4.54, "resistivity_times_mean_free_path_1e-16_ohm_m2": 15.9, "lowest_plasma_frequency_eV": 3.86, "highest_plasma_frequency_eV": 3.91, "resistivity_times_mean_free_path_along_best_axis_1e-16_ohm_m2": 15.8, "resistivity_times_mean_free_path_along_worst_axis_1e-16_ohm_m2": 16.0, "spin_polarisation_of_current_percent": 100}, "structure": {"cell": {"a": 3.9, "c": 2.881}, "sites": [["Co", "2e", 0, 0.5, 0.5], ["Mn", "1a", 0, 0, 0], ["Si", "1c", 0.5, 0.5, 0]], "relaxed_in": "r²SCAN", "starting_structure": "a calculated one from the Open Quantum Materials Database"}, "ground_state": {"method": "r²SCAN", "program": "dft", "energy_above_hull_meV_per_atom": 77, "magnetic_order": "ferromagnetic"}, "notes_on_the_results": {"notes": ["The plasma frequency is 3.91 eV in the ab plane and 3.86 along c, with a root mean square of 3.90.", "The resistivity times λ is 15.8 × 10⁻¹⁶ Ω m² in the ab plane and 16.0 along c, with a harmonic mean of 15.9.", "The mean plasma frequency is 3.90 eV for the majority spin and 0.01 eV for the minority spin, which add in squares. In these sums the two spins have 0.31 and 0.00 states per eV and atom. With one relaxation time, the current's spin polarisation is 100%, in favour of the majority spin.", "The remaining notes are on the crystal's structure and ground state.", "The crystal lies 77 meV per atom above another structure of this formula, one from the Materials Project in space group Fm-3m."]}, "run_times": {"this_property": ["r²SCAN single point with band energies (4 atoms, 4,608 k-points, bands at 165 k-points, spin-polarised): 23 s on 4 vCPUs (AMD EPYC).", "r²SCAN single point with band energies, 2 runs (4 atoms, 4,608 k-points, spin-polarised): 10 s (bands at 420 k-points) and 11 s (bands at 320 k-points) on 16 vCPUs (AMD EPYC).", "BoltzTraP2, band interpolation and Boltzmann transport, 2 runs (4 atoms, 5 bands): 9 s (165 irreducible k-points) and 9 s (420 irreducible k-points) on 4 vCPUs (AMD EPYC).", "Together these used 8.3 vCPU-minutes."]}}